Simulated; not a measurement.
{"formula": "RbOs2O6", "space_group": "Fd-3m", "property": "relaxed structure and ground state", "method": {"name": "LDA", "program": "dft", "in_general": "The crystal is relaxed with density functional theory in a plane-wave PAW code, using LDA, the local density approximation, with spin. DFT starts from a learned potential's guess (PET-MAD or PET-OMat) where that lies near the starting structure, and from the starting structure too where the guess goes far. A few collinear magnetic orders are tried wherever a moment survives, and the relaxation keeps the starting symmetry unless such an order lowers it. All this is at 0 K, for perfectly ordered crystals, without zero-point energy, spin–orbit coupling, a Hubbard U or long-range dispersion forces.", "caveats": ["Its PAW files were made for PBE, and in tests two programs' LDA formation energies typically differed by 0.01 eV per atom, and by 0.02 in oxides."]}, "structure": {"origin_choice": 2, "cell": {"a": 10.023}, "sites": [["Rb", "8a", 0.125, 0.125, 0.125], ["Os", "16d", 0.5, 0.5, 0.5], ["O", "48f", 0.4349, 0.125, 0.125]], "relaxed_in": "LDA", "starting_structure": "a measured one from the Crystallography Open Database", "before_relaxation": {"space_group": "Fd-3m", "origin_choice": 2, "cell": {"a": 10.114}, "sites": [["Rb", "8a", 0.125, 0.125, 0.125], ["Os", "16d", 0.5, 0.5, 0.5], ["O", "48f", 0.4332, 0.125, 0.125]]}}, "values": {"volume_Å3_per_atom": 13.99, "density_g_per_cm3": 7.41, "formation_energy_eV_per_atom": -1.533, "band_gap_eV": 0.0, "magnetic_order": "none"}, "measured": ["Measured at 300 K: a = 10.114 Å (Galati et al., Journal of Materials Chemistry, 2006; COD 7202515). The relaxed volume is 2.7% smaller. In the measured cell, the relaxed fractional coordinates put every atom within 0.02 Å of its measured place."], "notes_on_the_results": {"notes": ["Relaxed RbOs₂O₆: space group Fd-3m, 18 atoms in the primitive cell, 13.99 Å³ per atom, 7.41 g/cm³", "Neighbours: Rb has 18 O (6 at 3.11 and 12 at 3.59 Å). Os has 6 O at 1.89 Å [OsO₆ octahedron]. O has 2 Os at 1.89 Å (140° apart) and 3 Rb (1 at 3.11 and 2 at 3.59 Å). The shortest Os–Os distance is 3.54 Å.", "Formation energy: −1.533 eV per atom, from bcc Rb (space group Im-3m), hcp Os (space group P6_3/mmc) and O₂ molecules.", "Magnetism: no moments. No lower state came from starting with parallel or opposed spins.", "Band gap (LDA): none, as the valence and conduction bands overlap, by at least 0.57 eV. The density of states at the Fermi level, averaged over about 0.1 eV, is 0.28 per eV per atom."]}, "run_times": {"this_calculation": ["LDA single point, 8 runs: from 9 s (18 atoms, 4×4×4 k-mesh, spin-polarised, light settings) to 85 s (36 atoms, 32 k-points, spin-polarised, light settings) on 4 vCPUs (Intel Xeon), summing to 5.5 min.", "LDA relaxation (18 atoms, 6×6×6 k-mesh, 5 steps): 42 s on 4 vCPUs (Intel Xeon).", "LDA single point with band energies, 3 runs (18 atoms, 6×6×6 k-mesh): from 18 s (bands at 45 k-points) to 21 s (bands at 19 k-points) on 4 vCPUs (Intel Xeon), summing to 57 s.", "LDA single point with band energies (18 atoms, 6×6×6 k-mesh, bands at 133 k-points): 6 s on 16 vCPUs (AMD EPYC).", "Together these used 30 vCPU-minutes."]}}